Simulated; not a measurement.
{"formula": "Ta2W2O11", "space_group": "C2", "property": "infrared spectrum", "method": {"name": "r²SCAN, from the harmonic vibrations at Γ and the Born charges", "program": "dft", "known_error": "In our tests of r²SCAN on 200 measured infrared and Raman lines of 41 crystals, half of the frequencies were within 1.6% and nine in ten within 7%, soft ones worst, but no intensity was compared with a measurement."}, "notes": ["By symmetry, the optical modes are 43A + 44B, seen in both Raman and infrared spectra.", "Only a few kinds of bond are examined in naming a mode's motion, so it may also stretch others.", "The lines are at their harmonic, transverse frequencies, and a negative one is imaginary. Stability away from Γ wasn't calculated. Intensities are areas, averaged over directions and for a mole of the formula as it's written. A relative one has the largest as 100. Brackets give the direction of the field that is absorbed. Only the main shares of the kinetic energy are given.", "The values leave out spin–orbit coupling.", "The remaining notes are on the crystal's structure and ground state.", "The gap in r²SCAN is typically 20 to 30% too narrow, by our tests.", "With spin–orbit coupling a gap in r²SCAN is usually too narrow, so it needn't be nearer the real one than the gap without."], "caution": "Some of these results are doubtful; see the notes after them.", "values": {"infrared_active_lines": 87, "strongest_line_cm-1": null, "as_calculated_for_the_unstable_structure": {"strongest_line_cm-1": 570, "its_intensity_km_per_mol": 4550, "total_intensity_km_per_mol": 30364, "highest_polar_longitudinal_frequency_cm-1": 1013, "lines": [{"frequency_cm-1": -27, "symmetry": "B (⊥ b)", "relative_intensity": 1, "raman_active": true, "kinetic_energy": "O 53%, Ta 26%, W 20%"}, {"frequency_cm-1": 34, "symmetry": "A (∥ b)", "relative_intensity": 0, "raman_active": true, "kinetic_energy": "W 54%, Ta 28%, O 19%"}, {"frequency_cm-1": 54, "symmetry": "B (⊥ b)", "relative_intensity": 0, "raman_active": true, "kinetic_energy": "W 46%, Ta 29%, O 25%"}, {"frequency_cm-1": 62, "symmetry": "A (∥ b)", "relative_intensity": 0, "raman_active": true, "kinetic_energy": "Ta 52%, W 34%"}, {"frequency_cm-1": 70, "symmetry": "A (∥ b)", "relative_intensity": 0, "raman_active": true, "kinetic_energy": "Ta 56%, W 31%"}, {"frequency_cm-1": 76, "symmetry": "B (⊥ b)", "relative_intensity": 5, "raman_active": true, "kinetic_energy": "Ta 48%, W 30%, O 22%"}, {"frequency_cm-1": 93, "symmetry": "A (∥ b)", "relative_intensity": 0, "raman_active": true, "kinetic_energy": "W 71%, Ta 17%"}, {"frequency_cm-1": 100, "symmetry": "B (⊥ b)", "relative_intensity": 1, "raman_active": true, "kinetic_energy": "Ta 53%, W 27%, O 20%"}, {"frequency_cm-1": 111, "symmetry": "B (⊥ b)", "relative_intensity": 1, "raman_active": true, "kinetic_energy": "Ta 46%, O 39%"}, {"frequency_cm-1": 112, "symmetry": "A (∥ b)", "relative_intensity": 1, "raman_active": true, "kinetic_energy": "Ta 55%, O 39%"}, {"frequency_cm-1": 114, "symmetry": "A (∥ b)", "relative_intensity": 0, "raman_active": true, "kinetic_energy": "Ta 54%, O 38%"}, {"frequency_cm-1": 131, "symmetry": "B (⊥ b)", "relative_intensity": 0, "raman_active": true, "kinetic_energy": "W 57%, O 31%"}, {"frequency_cm-1": 136, "symmetry": "A (∥ b)", "relative_intensity": 0, "raman_active": true, "kinetic_energy": "W 54%, O 30%, Ta 16%"}, {"frequency_cm-1": 143, "symmetry": "B (⊥ b)", "relative_intensity": 11, "raman_active": true, "kinetic_energy": "W 45%, O 28%, Ta 27%"}, {"frequency_cm-1": 152, "symmetry": "A (∥ b)", "relative_intensity": 0, "raman_active": true, "kinetic_energy": "O 61%, W 20%, Ta 18%"}, {"frequency_cm-1": 152, "symmetry": "B (⊥ b)", "relative_intensity": 27, "raman_active": true, "kinetic_energy": "O 47%, W 31%, Ta 22%"}, {"frequency_cm-1": 163, "symmetry": "A (∥ b)", "relative_intensity": 7, "raman_active": true, "kinetic_energy": "W 56%, O 37%"}, {"frequency_cm-1": 165, "symmetry": "A (∥ b)", "relative_intensity": 13, "raman_active": true, "kinetic_energy": "Ta 65%, O 28%"}, {"frequency_cm-1": 181, "symmetry": "B (⊥ b)", "relative_intensity": 3, "raman_active": true, "kinetic_energy": "O 49%, W 43%"}, {"frequency_cm-1": 181, "symmetry": "A (∥ b)", "relative_intensity": 2, "raman_active": true, "kinetic_energy": "O 74%, Ta 17%"}, {"frequency_cm-1": 185, "symmetry": "B (⊥ b)", "relative_intensity": 4, "raman_active": true, "kinetic_energy": "O 67%, W 26%"}, {"frequency_cm-1": 197, "symmetry": "B (⊥ b)", "relative_intensity": 10, "raman_active": true, "kinetic_energy": "O 47%, Ta 36%, W 17%"}, {"frequency_cm-1": 203, "symmetry": "A (∥ b)", "relative_intensity": 0, "raman_active": true, "kinetic_energy": "O 57%, Ta 37%"}, {"frequency_cm-1": 223, "symmetry": "B (⊥ b)", "relative_intensity": 6, "raman_active": true, "kinetic_energy": "O 89%"}, {"frequency_cm-1": 223, "symmetry": "B (⊥ b)", "relative_intensity": 0, "raman_active": true, "kinetic_energy": "O 82%"}, {"frequency_cm-1": 224, "symmetry": "A (∥ b)", "relative_intensity": 4, "raman_active": true, "kinetic_energy": "O 73%, Ta 22%"}, {"frequency_cm-1": 229, "symmetry": "A (∥ b)", "relative_intensity": 0, "raman_active": true, "kinetic_energy": "O 83%"}, {"frequency_cm-1": 241, "symmetry": "B (⊥ b)", "relative_intensity": 3, "raman_active": true, "kinetic_energy": "O 96%"}, {"frequency_cm-1": 248, "symmetry": "B (⊥ b)", "relative_intensity": 0, "raman_active": true, "kinetic_energy": "W 64%, O 29%"}, {"frequency_cm-1": 261, "symmetry": "A (∥ b)", "relative_intensity": 11, "raman_active": true, "kinetic_energy": "O 81%"}, {"frequency_cm-1": 272, "symmetry": "B (⊥ b)", "relative_intensity": 0, "raman_active": true, "kinetic_energy": "Ta 40%, O 32%, W 28%"}, {"frequency_cm-1": 276, "symmetry": "A (∥ b)", "relative_intensity": 0, "raman_active": true, "kinetic_energy": "O 88%"}, {"frequency_cm-1": 277, "symmetry": "A (∥ b)", "relative_intensity": 0, "raman_active": true, "kinetic_energy": "O 93%"}, {"frequency_cm-1": 283, "symmetry": "B (⊥ b)", "relative_intensity": 2, "raman_active": true, "kinetic_energy": "O 79%, W 16%"}, {"frequency_cm-1": 290, "symmetry": "A (∥ b)", "relative_intensity": 0, "raman_active": true, "kinetic_energy": "O 96%"}, {"frequency_cm-1": 298, "symmetry": "B (⊥ b)", "relative_intensity": 3, "raman_active": true, "kinetic_energy": "O 89%"}, {"frequency_cm-1": 298, "symmetry": "A (∥ b)", "relative_intensity": 0, "raman_active": true, "kinetic_energy": "O 92%"}, {"frequency_cm-1": 302, "symmetry": "B (⊥ b)", "relative_intensity": 6, "raman_active": true, "kinetic_energy": "O 81%"}, {"frequency_cm-1": 303, "symmetry": "A (∥ b)", "relative_intensity": 0, "raman_active": true, "kinetic_energy": "O 98%"}, {"frequency_cm-1": 306, "symmetry": "B (⊥ b)", "relative_intensity": 17, "raman_active": true, "kinetic_energy": "O 60%, Ta 27%"}, {"frequency_cm-1": 313, "symmetry": "B (⊥ b)", "relative_intensity": 11, "raman_active": true, "kinetic_energy": "O 87%"}, {"frequency_cm-1": 314, "symmetry": "B (⊥ b)", "relative_intensity": 4, "raman_active": true, "kinetic_energy": "O 93%"}, {"frequency_cm-1": 331, "symmetry": "A (∥ b)", "relative_intensity": 0, "raman_active": true, "kinetic_energy": "O 98%"}, {"frequency_cm-1": 337, "symmetry": "B (⊥ b)", "relative_intensity": 5, "raman_active": true, "kinetic_energy": "O 87%"}, {"frequency_cm-1": 342, "symmetry": "A (∥ b)", "relative_intensity": 1, "raman_active": true, "kinetic_energy": "O 92%"}, {"frequency_cm-1": 366, "symmetry": "B (⊥ b)", "relative_intensity": 9, "raman_active": true, "kinetic_energy": "O 89%"}, {"frequency_cm-1": 380, "symmetry": "A (∥ b)", "relative_intensity": 12, "raman_active": true, "kinetic_energy": "O 85%"}, {"frequency_cm-1": 387, "symmetry": "B (⊥ b)", "relative_intensity": 9, "raman_active": true, "kinetic_energy": "O 88%"}, {"frequency_cm-1": 391, "symmetry": "A (∥ b)", "relative_intensity": 0, "raman_active": true, "kinetic_energy": "O 88%"}, {"frequency_cm-1": 398, "symmetry": "A (∥ b)", "relative_intensity": 16, "raman_active": true, "kinetic_energy": "O 86%"}, {"frequency_cm-1": 406, "symmetry": "B (⊥ b)", "relative_intensity": 2, "raman_active": true, "kinetic_energy": "O 92%"}, {"frequency_cm-1": 407, "symmetry": "B (⊥ b)", "relative_intensity": 0, "raman_active": true, "kinetic_energy": "O 86%"}, {"frequency_cm-1": 414, "symmetry": "A (∥ b)", "relative_intensity": 12, "raman_active": true, "kinetic_energy": "O 81%"}, {"frequency_cm-1": 419, "symmetry": "A (∥ b)", "relative_intensity": 0, "raman_active": true, "kinetic_energy": "O 92%"}, {"frequency_cm-1": 425, "symmetry": "B (⊥ b)", "relative_intensity": 3, "raman_active": true, "kinetic_energy": "O 90%"}, {"frequency_cm-1": 434, "symmetry": "B (⊥ b)", "relative_intensity": 16, "raman_active": true, "kinetic_energy": "O 84%"}, {"frequency_cm-1": 438, "symmetry": "B (⊥ b)", "relative_intensity": 3, "raman_active": true, "kinetic_energy": "O 89%"}, {"frequency_cm-1": 447, "symmetry": "B (⊥ b)", "relative_intensity": 5, "raman_active": true, "kinetic_energy": "O 85%"}, {"frequency_cm-1": 453, "symmetry": "A (∥ b)", "relative_intensity": 0, "raman_active": true, "kinetic_energy": "O 96%"}, {"frequency_cm-1": 455, "symmetry": "A (∥ b)", "relative_intensity": 2, "raman_active": true, "kinetic_energy": "O 84%"}, {"frequency_cm-1": 459, "symmetry": "B (⊥ b)", "relative_intensity": 4, "raman_active": true, "kinetic_energy": "O 87%"}, {"frequency_cm-1": 465, "symmetry": "A (∥ b)", "relative_intensity": 0, "raman_active": true, "kinetic_energy": "O 91%"}, {"frequency_cm-1": 477, "symmetry": "B (⊥ b)", "relative_intensity": 2, "raman_active": true, "kinetic_energy": "O 90%"}, {"frequency_cm-1": 487, "symmetry": "A (∥ b)", "relative_intensity": 3, "raman_active": true, "kinetic_energy": "O 99%"}, {"frequency_cm-1": 495, "symmetry": "A (∥ b)", "relative_intensity": 0, "raman_active": true, "kinetic_energy": "O 98%"}, {"frequency_cm-1": 570, "symmetry": "B (⊥ b)", "relative_intensity": 100, "raman_active": true, "kinetic_energy": "O 96%", "motion": "stretches Ta–O and W–O"}, {"frequency_cm-1": 589, "symmetry": "A (∥ b)", "relative_intensity": 50, "raman_active": true, "kinetic_energy": "O 97%", "motion": "stretches Ta–O"}, {"frequency_cm-1": 598, "symmetry": "B (⊥ b)", "relative_intensity": 25, "raman_active": true, "kinetic_energy": "O 96%", "motion": "stretches Ta–O and W–O"}, {"frequency_cm-1": 620, "symmetry": "A (∥ b)", "relative_intensity": 2, "raman_active": true, "kinetic_energy": "O 98%", "motion": "stretches Ta–O"}, {"frequency_cm-1": 633, "symmetry": "A (∥ b)", "relative_intensity": 57, "raman_active": true, "kinetic_energy": "O 98%", "motion": "stretches W–O"}, {"frequency_cm-1": 643, "symmetry": "B (⊥ b)", "relative_intensity": 59, "raman_active": true, "kinetic_energy": "O 95%", "motion": "stretches W–O and Ta–O"}, {"frequency_cm-1": 679, "symmetry": "B (⊥ b)", "relative_intensity": 43, "raman_active": true, "kinetic_energy": "O 95%", "motion": "stretches Ta–O"}, {"frequency_cm-1": 688, "symmetry": "A (∥ b)", "relative_intensity": 9, "raman_active": true, "kinetic_energy": "O 95%", "motion": "stretches Ta–O"}, {"frequency_cm-1": 695, "symmetry": "B (⊥ b)", "relative_intensity": 22, "raman_active": true, "kinetic_energy": "O 95%", "motion": "stretches W–O and Ta–O"}, {"frequency_cm-1": 696, "symmetry": "A (∥ b)", "relative_intensity": 8, "raman_active": true, "kinetic_energy": "O 95%", "motion": "stretches W–O"}, {"frequency_cm-1": 706, "symmetry": "B (⊥ b)", "relative_intensity": 19, "raman_active": true, "kinetic_energy": "O 94%", "motion": "stretches Ta–O and W–O"}, {"frequency_cm-1": 723, "symmetry": "A (∥ b)", "relative_intensity": 3, "raman_active": true, "kinetic_energy": "O 94%", "motion": "stretches W–O"}, {"frequency_cm-1": 747, "symmetry": "A (∥ b)", "relative_intensity": 0, "raman_active": true, "kinetic_energy": "O 96%", "motion": "stretches W–O"}, {"frequency_cm-1": 766, "symmetry": "B (⊥ b)", "relative_intensity": 2, "raman_active": true, "kinetic_energy": "O 91%", "motion": "stretches W–O and Ta–O"}, {"frequency_cm-1": 801, "symmetry": "B (⊥ b)", "relative_intensity": 0, "raman_active": true, "kinetic_energy": "O 90%", "motion": "stretches W–O"}, {"frequency_cm-1": 903, "symmetry": "A (∥ b)", "relative_intensity": 0, "raman_active": true, "kinetic_energy": "O 95%", "motion": "stretches Ta–O"}, {"frequency_cm-1": 959, "symmetry": "B (⊥ b)", "relative_intensity": 0, "raman_active": true, "kinetic_energy": "O 97%", "motion": "stretches Ta–O and W–O"}, {"frequency_cm-1": 965, "symmetry": "A (∥ b)", "relative_intensity": 0, "raman_active": true, "kinetic_energy": "O 98%", "motion": "stretches Ta–O and W–O"}, {"frequency_cm-1": 976, "symmetry": "B (⊥ b)", "relative_intensity": 0, "raman_active": true, "kinetic_energy": "O 99%", "motion": "stretches Ta–O"}, {"frequency_cm-1": 988, "symmetry": "A (∥ b)", "relative_intensity": 0, "raman_active": true, "kinetic_energy": "O 99%", "motion": "stretches Ta–O and W–O"}, {"frequency_cm-1": 1010, "symmetry": "B (⊥ b)", "relative_intensity": 0, "raman_active": true, "kinetic_energy": "O 99%", "motion": "stretches W–O"}, {"frequency_cm-1": 1012, "symmetry": "A (∥ b)", "relative_intensity": 0, "raman_active": true, "kinetic_energy": "O 98%", "motion": "stretches W–O"}]}}, "structure": {"cell": {"a": 12.588, "b": 7.232, "c": 13.861, "beta": 114.86}, "sites": [["Ta", "4c", 0.2332, 0, 0.2717], ["Ta", "4c", 0.2492, 0.3315, 0.9613], ["W", "2a", 0, 0.1079, 0], ["W", "2b", 0, 0.5818, 0.5], ["W", "4c", 0.2296, 0.2729, 0.4878], ["O", "4c", 0.0904, 0.3635, 0.4727], ["O", "4c", 0.095, 0.2693, 0.9717], ["O", "4c", 0.0976, 0.7361, 0.4765], ["O", "4c", 0.0937, 0.9031, 0.98], ["O", "4c", 0.1058, 0.0885, 0.1491], ["O", "4c", 0.1054, 0.5605, 0.646], ["O", "4c", 0.1995, 0.8343, 0.3528], ["O", "4c", 0.2021, 0.2155, 0.3522], ["O", "4c", 0.2136, 0.5807, 0.9925], ["O", "4c", 0.2201, 0.3408, 0.8185], ["O", "4c", 0.222, 0.0346, 0.5246]], "relaxed_in": "r²SCAN", "starting_structure": "a calculated one from the Alexandria database"}, "ground_state": {"method": "r²SCAN", "program": "dft", "energy_above_hull_meV_per_atom": 111, "magnetic_order": "none"}, "notes_on_the_results": {"notes": ["No line or strength counts as a value, since the structure is unstable.", "The Born charges, as means over directions and each element's atoms, are 6.45 for Ta, 8.21 for W and −2.67 for O. A line's dipole needn't follow from the mean Born charges, since their principal values run from 3.61 to 9.70 for Ta, from 5.36 to 11.79 for W and from −7.40 to −0.54 for O.", "An imaginary frequency means that in r²SCAN the crystal would distort along that vibration. Moving the atoms along the vibration at 27i cm⁻¹ would lower the space group to P1.", "The remaining notes are on the crystal's structure and ground state.", "Another structure of this formula, one from OQMD in space group R-3m, lies 77 meV per atom below the crystal."]}, "run_times": {"this_property": ["r²SCAN DFPT Γ-point phonons, permittivity and Born charges with their ground state (30 atoms, 30 k-points, further k-points of its own for the field's response): 4.7 min on 16 vCPUs (Intel Xeon)."]}}